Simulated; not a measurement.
{"formula": "La6CoCl11", "space_group": "P4_2/n", "property": "Bader charges", "method": {"name": "r²SCAN+rVV10, with Bader's analysis of the density", "program": "our DFT code", "known_error": "In our tests on over 100 crystals, our DFT code's and VASP's mean charges of an element differed by 0.01 e in the median, and by about 0.3 e at most, in perchlorates, where our DFT code's match a calculation with all the electrons."}, "notes": ["Sites are numbered by element in the order of the structure's list, and are given only where an element's atoms differ by 0.05 e or more.", "A Bader charge is not an oxidation state: in a salt it's usually smaller, and in an alloy it also counts how the atoms share the space.", "Our own script averages the atoms' charges, and gives any maximum of the density on a bond between two like atoms of a non-metal or metalloid to those atoms.", "The remaining notes are on the crystal's structure and ground state.", "A real form can lie above another if it is made at high pressure or temperature. DFT can also misrank two forms, as r²SCAN puts rutile above anatase, and hcp Co above bcc."], "caution": "The crystal's structure or ground state is in some doubt; see the notes after the results.", "values": {"mean_charges_e": {"La": 1.73, "Co": -1.95, "Cl": -0.77}, "charges_of_unlike_sites_e": {"La1": 1.51, "La2": 1.85, "La3": 1.83, "Cl1": -0.78, "Cl2": -0.8, "Cl3": -0.77, "Cl4": -0.77, "Cl5": -0.77, "Cl6": -0.76, "Cl7": -0.75}, "mean_basin_volumes_Å3": {"La": 22.5, "Co": 26.9, "Cl": 27.3}}, "structure": {"origin_choice": 2, "cell": {"a": 11.34, "c": 14.352}, "sites": [["La", "8g", 0.0024, 0.6382, 0.3729], ["La", "8g", 0.0155, 0.6901, 0.6475], ["La", "8g", 0.0184, 0.2652, 0.9942], ["Co", "4c", 0, 0, 0], ["Cl", "4e", 0.75, 0.25, 0.4247], ["Cl", "4f", 0.25, 0.25, 0.1229], ["Cl", "4f", 0.25, 0.25, 0.6092], ["Cl", "8g", 0.0036, 0.8528, 0.4872], ["Cl", "8g", 0.0091, 0.7964, 0.2016], ["Cl", "8g", 0.0232, 0.0649, 0.2876], ["Cl", "8g", 0.1117, 0.7441, 0.8416]], "relaxed_in": "r²SCAN+rVV10", "starting_structure": "a calculated one from the Materials Project"}, "ground_state": {"method": "r²SCAN+rVV10", "program": "our DFT code", "energy_above_hull_meV_per_atom": 17, "magnetic_order": "none"}, "notes_on_the_results": {"notes": ["The remaining notes are on the crystal's structure and ground state.", "The crystal lies 17 meV per atom above another structure of this formula, one built by analogy with a form of Pr₆IrCl₁₁, in space group C2/m.", "At its size, the gap in r²SCAN+rVV10 is typically 20 to 40% too narrow, by our tests, and can be under half the real one."]}, "run_times": {"this_property": ["Our DFT code, r²SCAN+rVV10 single point with Bader charges (72 atoms, 36 k-points): 2.2 min on 16 vCPUs (Intel Xeon)."]}}